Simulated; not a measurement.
{"title": "Diffusion of W through TiSi₂, by Ti vacancies", "series": ["Guests in TiSi₂, on the Ti site", "W in silicides, on a metal's site"], "method": "Plane-wave PAW DFT in our DFT code, in a neutral periodic cell of the ideal crystal, of fixed size, at 0 K, with no zero-point energy or spin–orbit coupling. The learned potentials PET-MAD-S 1.6 and PET-OMat-S 1.0 proposed starting structures, and give none of the values. r²SCAN relaxed them with quicker settings: a 2×2×2 k-mesh, a smearing of 0.2 eV, coarser grids, larger cores for a host's late metals, and plane waves that fade out around 390 eV. r²SCAN's energies are single points at those structures, on a 6×6×5 mesh (interpolated from a coarser one) with that cutoff at 390 eV and a search for lower electronic and magnetic states, and are extrapolated from a smearing of 0.1 eV to none. PBEsol, RPBE and optB86b-vdW gave single points on the coarse mesh, with spin only where r²SCAN has moments and with those structures stretched to each one's own lattice, and take r²SCAN's correction for the mesh.", "search": "As the barrier was high, each potential led a search of its own. In the one that is kept, the potential found 19 forms and tried 92 paths between them. Over both, r²SCAN made 42 relaxations, screened the saddles that could matter by single points, and made 29 climbing-image elastic bands, from bent starts. No saddle's vibrations were calculated. The search allows one vacancy, within 5.8 Å of the guest, and at most one host atom on a wrong site, so it leaves out clusters of vacancies. This is diffusion through the perfect lattice, while in a real film grain boundaries are often much faster.", "definitions": "The migration barrier is the highest saddle of the lowest path found on which the guest can travel without end, over the defect's lowest form. The pair has to travel as a whole, so the vacancy must also get round the guest, or leave it and come back. A binding energy is positive where the two attract. The activation energies are the highest saddle over the lone guest on its site, with and without the cost of making the vacancy, and hold at low temperature while few guests are paired. But where a vacancy costs less than the binding energy, most guests on these sites are paired in equilibrium, so the one with equilibrium vacancies counts from the pair, and equals the migration barrier. Clusters aren't allowed for. A guest that prefers another sort of site has to pay that difference too. A removed host atom goes to a reservoir at either of two limits. Each is where the host meets that pure element (hexagonal close-packed Ti; diamond-cubic Si) or, if that comes first, where the other element's vacancies cost nothing. Each method has its own limits, which are named as in r²SCAN. These are outer bounds, which ignore antisites, the host's other compounds and any that the guest would form. A relaxation volume is by how much the defect would swell the crystal at a fixed shape (which the bulk modulus also assumes), and directions are on the conventional cell's three axes.", "known_errors": "Against measurements, the main method's activation energies with equilibrium vacancies, taken at a pure element's chemical potential or midway between the two and not at these records' narrower limits, were 51% off on average (2.25 eV, and at worst 101% too high, for Mo in MoSi₂) for 10 cases in TiC, ZrC, NbC, NiAl, MoSi₂, TiSi₂, CoSi₂ and TiN, and 9 were too high. That misses our mark for the values. The other functionals erred alike. The cell's size and the search's limits explain a part. The rest, which wasn't tested, is probably that real samples are off stoichiometry, and diffuse by clusters of defects or along boundaries. So diffusion in a real film may be many decades faster. The barrier wasn't checked apart from the other terms. In tests, a final mesh 1.6 times as dense moved 9 barriers by 0.01 eV on average (0.4% of their size, and 0.03 eV at most), and 21 vacancies' formation energies by 0.03 eV on average (1.4% of their size, and 0.13 eV at most). Cells of twice the size moved 14 barriers by 0.09 eV on average (3.0% of their size, and 0.39 eV at most), and 12 vacancies' formation energies by 0.07 eV on average (2.3% of their size, and 0.29 eV at most). VASP in our DFT code's place moved 7 barriers by 0.01 eV on average (0.3% of their size, and 0.02 eV at most), and 4 vacancies' formation energies by 0.01 eV on average (0.3% of their size, and 0.02 eV at most). The search can miss a lower path or form. Of 53 routes that a test searched again, twice as hard and with other potentials, 4 ended with a saddle or a resting form over 0.1 eV lower, and 2 with one that much higher, by up to 23% of the barrier. Binding energies are less sure in proportion. The denser mesh moved 7 of them by 0.03 eV on average (9% of their size, and 0.06 eV at most), and the larger cells moved 10 by 0.04 eV (10%, and 0.14 eV at most).", "doubts": ["Some of these results are doubtful; see the notes after them."], "host": {"name": "TiSi₂", "structure": "the C54 phase", "space_group": "Fddd (70)", "r²SCAN lattice constants, Å": [4.779, 8.227, 8.523], "r²SCAN bulk modulus, GPa": 151, "supercell": "96 sites, at least 11.85 Å from their images", "formation energy, eV per atom": {"r²SCAN": -0.53, "PBEsol": -0.67, "RPBE": -0.52, "optB86b-vdW": -0.55}, "r²SCAN mean Bader charges, e": {"Ti": 1.25, "Si": -0.62}, "r²SCAN chemical potentials, in eV from the pure elements'": {"Ti-rich": {"Ti": 0.0, "Si": -0.79}, "Si-rich": {"Ti": -1.59, "Si": 0.0}}}, "values": {"migration barrier, eV": {"r²SCAN": 5.15, "PBEsol": 5.22, "RPBE": 4.74, "optB86b-vdW": 4.88}, "vacancy's formation energy, eV": {"against pure Ti": {"r²SCAN": 4.16, "PBEsol": 4.15, "RPBE": 3.81, "optB86b-vdW": 3.96}, "Ti-rich": {"r²SCAN": 4.16, "PBEsol": 4.15, "RPBE": 3.81, "optB86b-vdW": 3.96}, "Si-rich": {"r²SCAN": 2.57, "PBEsol": 2.14, "RPBE": 2.26, "optB86b-vdW": 2.3}}, "activation energy with equilibrium vacancies, eV": {"Ti-rich": {"r²SCAN": 9.19, "PBEsol": 9.27, "RPBE": 8.44, "optB86b-vdW": 8.74}, "Si-rich": {"r²SCAN": 7.61, "PBEsol": 7.26, "RPBE": 6.89, "optB86b-vdW": 7.09}}, "binding energy of the lowest pair, eV": {"r²SCAN": 0.12, "PBEsol": 0.1, "RPBE": 0.11, "optB86b-vdW": 0.1}, "activation energy at a fixed concentration of vacancies, eV": {"r²SCAN": 5.04, "PBEsol": 5.12, "RPBE": 4.63, "optB86b-vdW": 4.78}, "r²SCAN binding energy of a pair 4.78 Å apart, partly with the quicker settings, eV": 0.0, "the path's highest hop that moves the guest": {"in which": "the guest moves 1.95 Å", "its top over the lowest pair, eV": {"r²SCAN": 5.07, "PBEsol": 4.9, "RPBE": 4.63, "optB86b-vdW": 4.77}}, "directions": "That barrier is for travel in all three dimensions.", "agreement": "r²SCAN, PBEsol, RPBE and optB86b-vdW put the migration barrier from 4.74 to 5.22 eV, a spread of 9% of r²SCAN's value."}, "rates": {"about": "Each is log₁₀ of a rate in s⁻¹, as ν exp(−E/kT) with that functional's energy. ν is 4.1 THz, the frequency in a sine-shaped well of the limiting hop's r²SCAN height, length and mass. That leaves out the entropy and the number of equivalent hops, which can add two or more decades, and an error of 0.1 eV is 0.75 decades at 400 °C.", "one pair's passages over the highest saddle": {"100 °C": {"r²SCAN": -57.0, "PBEsol": -57.8, "RPBE": -51.4, "optB86b-vdW": -53.3}, "400 °C": {"r²SCAN": -26.0, "PBEsol": -26.4, "RPBE": -22.9, "optB86b-vdW": -23.9}, "800 °C": {"r²SCAN": -11.6, "PBEsol": -11.9, "RPBE": -9.6, "optB86b-vdW": -10.3}}}, "the lowest form, in r²SCAN": {"form": "The guest is on a site of Ti, 0.04 Å from its centre. Empty site: Ti (3.2 Å from the guest).", "guest's nearest atoms' distances, Å": {"Si": [2.53, 2.55, 2.55, 2.57, 2.71, 2.73, 2.73, 2.74, 2.74, 2.75], "Ti": [3.17, 3.17, 3.19]}, "guest's Bader charge, e": 0.12, "guest's Bader volume, Å³": 16.3, "guest's moment, μB": 0.0, "relaxation volume, Å³": -6.1, "atoms around the guest (x y z from it, Å)": "Si -1.20 0.72 2.10; Si 1.23 -0.78 2.09; Si -1.17 -0.77 -2.13; Si 1.21 0.73 -2.15; Si 0.11 -2.70 -0.12; Si -2.39 1.33 -0.04; Si 2.40 1.31 -0.02; Si 2.32 -1.45 -0.12; Si -2.38 -1.36 -0.01; Si 0.02 2.75 -0.03; Ti -1.16 -2.08 2.09; Ti 1.20 2.04 2.11; Ti -1.18 2.04 -2.16"}, "the highest saddle, in r²SCAN": {"on a hop in which": "an atom of Si moves 2.51 Å and an atom of Si moves 2.4 Å", "guest's nearest atoms' distances, Å": {"Si": [2.5, 2.52, 2.53, 2.57, 2.57, 2.58, 2.67, 3.16]}, "guest's Bader charge, e": 0.09, "guest's Bader volume, Å³": 18.1, "guest's moment, μB": 0.0, "relaxation volume, Å³": 6.4, "atoms around the guest (x y z from it, Å)": "Si 1.82 0.79 1.51; Si -2.04 -0.25 1.47; Si 0.69 -1.95 1.45; Si -0.67 -2.30 -0.93; Si 2.35 -1.04 -0.04; Si 1.60 1.80 -0.91; Si 0.66 -0.33 -2.56; Si -1.70 2.31 1.32; Ti -3.01 -0.98 -0.78; Ti -0.61 3.15 -0.80; Si -2.91 1.73 -0.74"}, "path": {"about": "Energies here are r²SCAN's with the quicker settings, over form A, which is the lowest with the final ones. These hops can be repeated without end, and each round advances the guest by 2.96 Å along [0 1 1] on average.", "forms": {"A": {"energy, eV": 0.0, "form": "The guest is on a site of Ti, 0.04 Å from its centre. Empty site: Ti (3.2 Å from the guest)."}, "B": {"energy, eV": 0.05, "form": "The guest is on a site of Ti, 0.01 Å from its centre. Empty site: Ti (4.9 Å from the guest)."}, "C": {"energy, eV": 0.25, "form": "The guest is on a site of Ti, 0.02 Å from its centre. Empty site: Ti (4.6 Å from the guest)."}, "D": {"energy, eV": 0.12, "form": "The guest is on a site of Ti, 0.02 Å from its centre. Empty site: Ti (4.8 Å from the guest)."}, "E": {"energy, eV": 2.31, "form": "The guest is on a site of Ti, 0.14 Å from its centre. Empty or shared site: Si (2.7 Å from the guest). An atom of Si (3.7 Å from the guest) stands on a site of Ti."}, "F": {"energy, eV": 4.3, "form": "The guest lies off the sites, 1.12 Å from the nearest. Empty or shared sites: Si (1.1 Å from the guest), Ti (1.8 Å from the guest). An atom of Si (2.5 Å from the guest) stands on a site of Ti."}, "G": {"energy, eV": 3.9, "form": "The guest lies off the sites, 0.94 Å from the nearest. Empty or shared sites: Si (0.9 Å from the guest), Ti (2.4 Å from the guest). An atom of Si (2.4 Å from the guest) stands on a site of Ti."}, "H": {"energy, eV": 1.99, "form": "The guest is on a site of Ti, 0.17 Å from its centre. Empty or shared site: Si (2.9 Å from the guest). An atom of Si (3.8 Å from the guest) stands on a site of Ti."}}, "hops": [{"from": "A", "to": "B", "in which": "an atom of Ti moves 3.27 Å", "top, eV": 3.96}, {"from": "B", "to": "C", "in which": "an atom of Ti moves 3.27 Å", "top, eV": 4.03}, {"from": "C", "to": "D", "in which": "an atom of Ti moves 3.26 Å", "top, eV": 3.98}, {"from": "D", "to": "C", "in which": "an atom of Ti moves 3.26 Å", "top, eV": 3.98}, {"from": "C", "to": "B", "in which": "an atom of Ti moves 3.27 Å", "top, eV": 4.03}, {"from": "B", "to": "A", "in which": "an atom of Ti moves 3.27 Å", "top, eV": 3.96}, {"from": "A", "to": "E", "in which": "an atom of Si moves 2.83 Å", "top, eV": 2.4}, {"from": "E", "to": "F", "in which": "the guest moves 1.95 Å", "top, eV": 5.0}, {"from": "F", "to": "G", "in which": "an atom of Si moves 2.51 Å and an atom of Si moves 2.4 Å", "top, eV": 5.1}, {"from": "G", "to": "H", "in which": "the guest moves 2.56 Å", "top, eV": 4.55}, {"from": "H", "to": "A", "in which": "an atom of Si moves 2.59 Å", "top, eV": 2.15}]}, "notes_on_the_results": {"doubts": ["A host atom's hop limits the path, and atoms can take wrong sites well under its top. Cycles with two host atoms on wrong sites weren't tried, so the barrier is an upper bound."]}, "run_times": ["r²SCAN relaxation of the perfect supercell, in our DFT code (96 atoms): 31 s on 16 vCPUs (AMD EPYC).", "r²SCAN single points at the full cutoff, on the fine mesh with a search for lower electronic states, and on the coarse mesh, in our DFT code, 3 runs (95 to 96 atoms): 373 to 540 s each on 16 vCPUs (AMD EPYC).", "single points in PBEsol, RPBE, optB86b-vdW, in our DFT code, 3 runs (95 to 96 atoms): 50 to 80 s each on 8 vCPUs (AMD EPYC).", "relaxations of a reference crystal or molecule in each functional, in our DFT code, 8 runs (1 to 8 atoms): 4 to 85 s each on 8 vCPUs (AMD EPYC).", "a search for forms and paths with the learned potential PET-OMat-S 1.0, which only proposes structures (95 atoms): 470 s on 8 vCPUs (Intel Xeon).", "a stretch of the search for the lowest path, which is many r²SCAN relaxations and elastic bands, in our DFT code, 2 runs (95 atoms): 2,508 to 2,796 s each on 16 vCPUs (AMD EPYC).", "a search for forms and paths with the learned potential PET-MAD-S 1.6, which only proposes structures (95 atoms): 2,217 s on 8 vCPUs (AMD EPYC).", "a stretch of the search for the lowest path, which is many r²SCAN relaxations and elastic bands, in our DFT code (95 atoms): 1,093 s on one H100.", "r²SCAN single points at the full cutoff, on the fine mesh with a search for lower electronic states, and on the coarse mesh, in our DFT code, 4 runs (95 atoms): 18 to 19 s each on one H100.", "single points in PBEsol, RPBE, optB86b-vdW, in our DFT code (95 atoms): 22 s on one H100.", "a search for single sites' forms with the learned potential PET-OMat-S 1.0, which only proposes structures, 2 runs (95 to 96 atoms): 37 to 209 s each on 4 vCPUs (AMD EPYC, Intel Xeon).", "r²SCAN relaxations of one site, in our DFT code, 2 runs (95 to 96 atoms): 107 to 121 s each on 8 vCPUs (AMD EPYC, Intel Xeon)."]}